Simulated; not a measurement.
{"formula": "Ba3(BO3)As", "space_group": "P6_3/mmc", "property": "spin–orbit splittings at the band edges", "method": {"name": "r²SCAN with spin–orbit coupling", "program": "dft", "known_error": "In our tests on 11 semiconductors with no atom heavier than tellurium, r²SCAN's split-off energies were typically 5% under the measured ones (in Carrier and Wei, arXiv:cond-mat/0403409), while its gaps are usually too narrow, and its spin splittings have had only one test against measurement (Sakano et al., arXiv:1205.3005)."}, "notes": ["The bands, and so the gap, were made self-consistent with spin–orbit coupling, with no atom moved.", "The crystal has an inversion, which with time reversal keeps every level twofold, so no band's spins are split.", "The remaining notes are on the crystal's structure and ground state.", "The gap in r²SCAN is typically 20 to 30% too narrow, by our tests."], "values": {"r²SCAN_gap_without_the_coupling_eV": 1.82, "r²SCAN_gap_with_the_coupling_eV": 1.82, "valence_top_at": "K", "conduction_bottom_at": "Γ", "valence_spin_splitting_meV": 0, "valence_spin_splitting_coefficient_α_eV_Å": 0, "conduction_spin_splitting_meV": 0, "conduction_spin_splitting_coefficient_α_eV_Å": 0}, "structure": {"cell": {"a": 5.535, "c": 13.911}, "sites": [["Ba", "2b", 0, 0, 0.25], ["Ba", "4f", "1/3", "2/3", 0.6021], ["B", "2c", "1/3", "2/3", 0.25], ["As", "2a", 0, 0, 0], ["O", "6h", 0.4781, 0.9562, 0.25]], "relaxed_in": "r²SCAN", "starting_structure": "a measured one from the Crystallography Open Database"}, "ground_state": {"method": "r²SCAN", "program": "dft", "energy_above_hull_meV_per_atom": 0, "magnetic_order": "none"}, "notes_on_the_results": {"notes": ["Without the coupling, neither edge is a threefold level that lies clear of the other bands, so no split-off energy is given."]}, "run_times": {"this_property": ["r²SCAN+SOC single point with band energies (16 atoms, 32 k-points, with a search for the band edges): 1.7 min on 16 vCPUs (AMD EPYC)."]}}